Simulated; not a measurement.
{"formula": "In2TiCl5", "space_group": "Cm", "property": "band gap", "method": {"name": "HSE06, without phonons or spin–orbit coupling", "program": "dft", "known_error": "In our tests on 44 magnetic insulators of 3d metals, HSE06 missed the measured gap, mostly an edge of absorption, by 0.7 eV on average, and was usually too wide."}, "notes": ["The least direct gap is taken within one spin.", "HSE06's band edges were sought on its k-mesh, at points where the ground state's bands lie at or near their edges, and where its own levels pointed to a narrower gap. So a place that symmetry doesn't fix is usually taken from those bands, and is only rough.", "HSE06 can hold up moments and open a false gap in a compound that is really a metal, as many with one d electron or a mixed valence are.", "HSE06 with spin–orbit coupling isn't set up here for magnets.", "Spin–orbit coupling, which is left out, may change this gap.", "Coordinates of k are in the reciprocal axes of the conventional cell.", "The remaining notes are on the crystal's structure and ground state.", "r²SCAN+U+rVV10 can choose the wrong magnetic order, or give one to a crystal that really has none.", "A U can give moments to a compound with one d electron that really has none, as it does the metal SrVO₃, and VO₂, whose ions really pair."], "caution": "The crystal's structure or ground state is in some doubt; see the notes after the results.", "structure": {"cell": {"a": 8.82, "b": 10.769, "c": 6.501, "beta": 127.11}, "sites": [["In", "4b", 0, 0.2254, 0], ["Ti", "2a", 0.456, 0, 0.4199], ["Cl", "2a", 0.1673, 0, 0.357], ["Cl", "2a", 0.3817, 0, 0.0117], ["Cl", "2a", 0.7109, 0, 0.8548], ["Cl", "4b", 0.4606, 0.2283, 0.4117]], "relaxed_in": "r²SCAN+U+rVV10 (U = 1.4 eV on Ti)", "starting_structure": "a calculated one from the Alexandria database"}, "values": {"band_gap_eV": 2.48, "gap_type": "indirect", "valence_top_at": "zone-boundary point k = (0, 0, 0.5)", "conduction_bottom_at": "Γ", "least_direct_gap_eV": 2.68, "least_direct_gap_at": "near k = (0.34, 0, 0.16)", "band_gap_with_spin_orbit_eV": null, "sizes_of_the_largest_moments_within_atomic_spheres_μB": {"Ti": 0.8}}, "ground_state": {"method": "r²SCAN+U+rVV10", "program": "dft", "energy_above_hull_meV_per_atom": 70, "band_gap_eV": 1.65, "magnetic_order": "ferromagnetic", "kind_of_order_is_decided_in_this_method": false}, "notes_on_the_results": {"notes": ["Both edges belong to the majority spin.", "The remaining notes are on the crystal's structure and ground state.", "The crystal's relaxation moved far from the starting structure.", "The magnetic order is undecided, since the lowest states are too close to rank with confidence.", "The gap depends on the order: in r²SCAN+U+rVV10 and on the same k-points, another state, with opposed spins and no net moment, has a gap that is 0.17 eV wider."]}, "run_times": {"this_property": ["HSE06 single point with band energies (8 atoms, 36 k-points, bands at 5 k-points, spin-polarised): 55 s on 16 vCPUs (Intel Xeon)."]}}